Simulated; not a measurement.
{"series": "Core levels of the products of the adsorption of the chlorosilanes on bare Ta(110)", "what_changes": "the number of Cl", "about": "These values are gathered from the members' own records, and the series may have further members that aren't given here. A pair of members is compared in the methods that have both. The methods disagree on it if two put it in opposite orders, each by more than any stated margin, and it's otherwise too close to tell if one is within that margin. Signs are counted likewise. A percentage is null where the mean size is within the margin. Agreement between methods doesn't show that they're right.", "quantities": [{"quantity": "Si 2p3/2 binding energy from the Fermi level, in eV", "methods_and_checks": ["Plane-wave PAW DFT in VASP 6.6.1, as the difference of total energies with and without a core hole, corrected on a surface for the hole's periodic images. Each functional takes the same structure, which r²SCAN+rVV10 in our DFT code relaxed, mostly from a learned potential's proposal. Each element's binding energies are tied to one measured line, so the functionals' agreement on their size shows little, and it's their changes between members that test them. The runs have a frozen core, and on our test molecules r²SCAN's 2p shifts of Al, Si, P and S were on average 6 to 7% larger than all-electron PySCF's, by up to 0.6 eV, and some metals' were off by as large a share or more. A small shift whose initial- and final-state parts nearly cancel can be off by a larger one. A member with unlike atoms of an element gives the sort that its note names. Unless the quantity names an element, that atom can be of another element from one member to the next, as the one that binds comes first. Outside metals each face has its own zero, its vacuum level, so a change of binding energy between faces includes that of their potentials, and spectra wouldn't show it as it stands. Members can differ in their site and coverage, and their own records have the known errors."], "members": [{"member": "SiH4", "note": "2p3/2 of Si in SiH, bonded to H, and to 4 Ta of the surface; its sort is unchecked against measurements", "r²SCAN": 98.22, "RPBE": 98.36, "PBEsol": 98.49}, {"member": "SiH2Cl2", "note": "2p3/2 of Si in SiH, bonded to H, and to 4 Ta of the surface; its sort is unchecked against measurements", "r²SCAN": 98.12, "RPBE": 98.27, "PBEsol": 98.4}, {"member": "SiHCl3", "note": "2p3/2 of Si in ClSi, bonded to Cl, and to 4 Ta of the surface; its sort is unchecked against measurements", "r²SCAN": 98.88, "RPBE": 98.98, "PBEsol": 99.12}, {"member": "SiCl4", "note": "2p3/2 of Si in ClSi, bonded to Cl, and to 4 Ta of the surface; its sort is unchecked against measurements", "r²SCAN": 98.9, "RPBE": 99.0, "PBEsol": 99.14}], "agreement": {"margin": 0.1, "all methods": {"on_each_member's_sign": {"agree": 4, "disagree": 0}, "on_each_pair's_order": {"agree": 4, "disagree": 0, "too_close_to_tell": 2}}, "RPBE against r²SCAN": {"on_each_member's_sign": {"agree": 4, "disagree": 0}, "on_each_pair's_order": {"agree": 4, "disagree": 0, "too_close_to_tell": 2}, "mean_difference": 0.122, "mean_absolute_difference_as_percent_of_the_mean_size": 0.1, "mean_absolute_difference_in_changes_between_members_as_percent_of_their_mean_size": 6.3}, "PBEsol against r²SCAN": {"on_each_member's_sign": {"agree": 4, "disagree": 0}, "on_each_pair's_order": {"agree": 4, "disagree": 0, "too_close_to_tell": 2}, "mean_difference": 0.258, "mean_absolute_difference_as_percent_of_the_mean_size": 0.3, "mean_absolute_difference_in_changes_between_members_as_percent_of_their_mean_size": 5.0}}}, {"quantity": "shift of the named atom's line from the free molecule's, in eV", "methods_and_checks": ["Plane-wave PAW DFT in VASP 6.6.1, as the difference of total energies with and without a core hole, corrected on a surface for the hole's periodic images. Each functional takes the same structure, which r²SCAN+rVV10 in our DFT code relaxed, mostly from a learned potential's proposal. Each element's binding energies are tied to one measured line, so the functionals' agreement on their size shows little, and it's their changes between members that test them. The runs have a frozen core, and on our test molecules r²SCAN's 2p shifts of Al, Si, P and S were on average 6 to 7% larger than all-electron PySCF's, by up to 0.6 eV, and some metals' were off by as large a share or more. A small shift whose initial- and final-state parts nearly cancel can be off by a larger one. A member with unlike atoms of an element gives the sort that its note names. Unless the quantity names an element, that atom can be of another element from one member to the next, as the one that binds comes first. Outside metals each face has its own zero, its vacuum level, so a change of binding energy between faces includes that of their potentials, and spectra wouldn't show it as it stands. Members can differ in their site and coverage, and their own records have the known errors."], "members": [{"member": "SiH4", "note": "2p3/2 of Si in SiH, bonded to H, and to 4 Ta of the surface; counted from free SiH4's Si bonded to 4 H; its sort is unchecked against measurements", "r²SCAN": -3.99, "RPBE": -4.08, "PBEsol": -3.73}, {"member": "SiH2Cl2", "note": "2p3/2 of Si in SiH, bonded to H, and to 4 Ta of the surface; counted from free SiH2Cl2's Si bonded to 2 H and 2 Cl; its sort is unchecked against measurements", "r²SCAN": -5.84, "RPBE": -5.76, "PBEsol": -5.46}, {"member": "SiHCl3", "note": "2p3/2 of Si in ClSi, bonded to Cl, and to 4 Ta of the surface; counted from free SiHCl3's Si bonded to H and 3 Cl; its sort is unchecked against measurements", "r²SCAN": -5.77, "RPBE": -5.68, "PBEsol": -5.38}, {"member": "SiCl4", "note": "2p3/2 of Si in ClSi, bonded to Cl, and to 4 Ta of the surface; counted from free SiCl4's Si bonded to 4 Cl; its sort is unchecked against measurements", "r²SCAN": -6.41, "RPBE": -6.25, "PBEsol": -5.96}], "agreement": {"margin": 0.1, "all methods": {"on_each_member's_sign": {"agree": 4, "disagree": 0}, "on_each_pair's_order": {"agree": 5, "disagree": 0, "too_close_to_tell": 1}}, "RPBE against r²SCAN": {"on_each_member's_sign": {"agree": 4, "disagree": 0}, "on_each_pair's_order": {"agree": 5, "disagree": 0, "too_close_to_tell": 1}, "mean_difference": 0.06, "mean_absolute_difference_as_percent_of_the_mean_size": 1.9, "mean_absolute_difference_in_changes_between_members_as_percent_of_their_mean_size": 10.4}, "PBEsol against r²SCAN": {"on_each_member's_sign": {"agree": 4, "disagree": 0}, "on_each_pair's_order": {"agree": 5, "disagree": 0, "too_close_to_tell": 1}, "mean_difference": 0.37, "mean_absolute_difference_as_percent_of_the_mean_size": 6.7, "mean_absolute_difference_in_changes_between_members_as_percent_of_their_mean_size": 7.9}}}, {"quantity": "shift from the substrate's own line, of a surface atom that the species has changed, in eV", "methods_and_checks": ["Plane-wave PAW DFT in VASP 6.6.1, as the difference of total energies with and without a core hole, corrected on a surface for the hole's periodic images. Each functional takes the same structure, which r²SCAN+rVV10 in our DFT code relaxed, mostly from a learned potential's proposal. Each element's binding energies are tied to one measured line, so the functionals' agreement on their size shows little, and it's their changes between members that test them. The runs have a frozen core, and on our test molecules r²SCAN's 2p shifts of Al, Si, P and S were on average 6 to 7% larger than all-electron PySCF's, by up to 0.6 eV, and some metals' were off by as large a share or more. A small shift whose initial- and final-state parts nearly cancel can be off by a larger one. A member with unlike atoms of an element gives the sort that its note names. Unless the quantity names an element, that atom can be of another element from one member to the next, as the one that binds comes first. Outside metals each face has its own zero, its vacuum level, so a change of binding energy between faces includes that of their potentials, and spectra wouldn't show it as it stands. Members can differ in their site and coverage, and their own records have the known errors."], "members": [{"member": "SiH4", "note": "4f7/2 of surface Ta bonded to H and 10 Ta, and to Si of the species; its sort is unchecked against measurements", "r²SCAN": 0.24, "RPBE": 0.23, "PBEsol": 0.22}, {"member": "SiH2Cl2", "note": "4f7/2 of surface Ta bonded to H and 10 Ta, and to Si of the species; its sort is unchecked against measurements", "r²SCAN": 0.25, "RPBE": 0.23, "PBEsol": 0.22}, {"member": "SiHCl3", "note": "4f7/2 of surface Ta bonded to H and 10 Ta, and to Si of the species; its sort is unchecked against measurements", "r²SCAN": 0.25, "RPBE": 0.22, "PBEsol": 0.21}, {"member": "SiCl4", "note": "4f7/2 of surface Ta bonded to 10 Ta, and to Si and Cl of the species; the mean of 2 at 0.33 and 1 at 0.63 in r²SCAN; its sort is unchecked against measurements", "r²SCAN": 0.43, "RPBE": 0.4, "PBEsol": 0.39}], "agreement": {"margin": 0.1, "all methods": {"on_each_member's_sign": {"agree": 4, "disagree": 0}, "on_each_pair's_order": {"agree": 3, "disagree": 0, "too_close_to_tell": 3}}, "RPBE against r²SCAN": {"on_each_member's_sign": {"agree": 4, "disagree": 0}, "on_each_pair's_order": {"agree": 3, "disagree": 0, "too_close_to_tell": 3}, "mean_difference": -0.0225, "mean_absolute_difference_as_percent_of_the_mean_size": 7.7, "mean_absolute_difference_in_changes_between_members_as_percent_of_their_mean_size": null}, "PBEsol against r²SCAN": {"on_each_member's_sign": {"agree": 4, "disagree": 0}, "on_each_pair's_order": {"agree": 3, "disagree": 0, "too_close_to_tell": 3}, "mean_difference": -0.0325, "mean_absolute_difference_as_percent_of_the_mean_size": 11.1, "mean_absolute_difference_in_changes_between_members_as_percent_of_their_mean_size": null}}}, {"quantity": "Cl 2p3/2 binding energy from the Fermi level, in eV", "methods_and_checks": ["Plane-wave PAW DFT in VASP 6.6.1, as the difference of total energies with and without a core hole, corrected on a surface for the hole's periodic images. Each functional takes the same structure, which r²SCAN+rVV10 in our DFT code relaxed, mostly from a learned potential's proposal. Each element's binding energies are tied to one measured line, so the functionals' agreement on their size shows little, and it's their changes between members that test them. The runs have a frozen core, and on our test molecules r²SCAN's 2p shifts of Al, Si, P and S were on average 6 to 7% larger than all-electron PySCF's, by up to 0.6 eV, and some metals' were off by as large a share or more. A small shift whose initial- and final-state parts nearly cancel can be off by a larger one. A member with unlike atoms of an element gives the sort that its note names. Unless the quantity names an element, that atom can be of another element from one member to the next, as the one that binds comes first. Outside metals each face has its own zero, its vacuum level, so a change of binding energy between faces includes that of their potentials, and spectra wouldn't show it as it stands. Members can differ in their site and coverage, and their own records have the known errors."], "members": [{"member": "SiH2Cl2", "note": "2p3/2 of Cl, bonded to 3 Ta of the surface; its sort is unchecked against measurements", "r²SCAN": 199.48, "RPBE": 199.52, "PBEsol": 199.55}, {"member": "SiHCl3", "note": "2p3/2 of Cl, bonded to 3 Ta of the surface; its sort is unchecked against measurements", "r²SCAN": 199.63, "RPBE": 199.66, "PBEsol": 199.68}, {"member": "SiCl4", "note": "2p3/2 of Cl, bonded to 3 Ta of the surface; its sort is unchecked against measurements", "r²SCAN": 199.63, "RPBE": 199.67, "PBEsol": 199.69}], "agreement": {"margin": 0.1, "all methods": {"on_each_member's_sign": {"agree": 3, "disagree": 0}, "on_each_pair's_order": {"agree": 2, "disagree": 0, "too_close_to_tell": 1}}, "RPBE against r²SCAN": {"on_each_member's_sign": {"agree": 3, "disagree": 0}, "on_each_pair's_order": {"agree": 2, "disagree": 0, "too_close_to_tell": 1}, "mean_difference": 0.0367, "mean_absolute_difference_as_percent_of_the_mean_size": 0.0, "mean_absolute_difference_in_changes_between_members_as_percent_of_their_mean_size": 6.7}, "PBEsol against r²SCAN": {"on_each_member's_sign": {"agree": 3, "disagree": 0}, "on_each_pair's_order": {"agree": 2, "disagree": 0, "too_close_to_tell": 1}, "mean_difference": 0.06, "mean_absolute_difference_as_percent_of_the_mean_size": 0.0, "mean_absolute_difference_in_changes_between_members_as_percent_of_their_mean_size": 13.3}}}]}